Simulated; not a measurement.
{"formula": "Zr6MoBi2", "space_group": "P-62m", "property": "plasma frequency and Fermi velocity", "method": {"name": "r²SCAN", "program": "The DFT code and BoltzTraP2 26.3.1", "known_error": "In our tests on 28 metals, its plasma frequencies missed the measured ones by 13% in the median and were mostly too high, most of all in the magnets Fe and FeSn, at 1.7 and 2.6 times the measured."}, "notes": ["BoltzTraP2 interpolated the bands from 247 irreducible k-points. The sums over the Fermi surface are at 300 K, without spin–orbit coupling. The plasma frequency is Drude's, unscreened. All electrons are taken to have one mean free path λ, which isn't calculated. Correlations that make electrons heavier are left out."], "values": {"plasma_frequency_eV": 2.38, "rms_fermi_velocity_1e5_m_per_s": 2.88, "resistivity_times_mean_free_path_1e-16_ohm_m2": 26.0, "lowest_plasma_frequency_eV": 1.86, "highest_plasma_frequency_eV": 3.17, "resistivity_times_mean_free_path_along_best_axis_1e-16_ohm_m2": 14.7, "resistivity_times_mean_free_path_along_worst_axis_1e-16_ohm_m2": 42.5}, "structure": {"cell": {"a": 7.971, "c": 3.738}, "sites": [["Zr", "3f", 0.3962, 0, 0], ["Zr", "3g", 0.7566, 0, 0.5], ["Mo", "1a", 0, 0, 0], ["Bi", "2d", "1/3", "2/3", 0.5]], "relaxed_in": "r²SCAN", "starting_structure": "a calculated one from the Alexandria database"}, "ground_state": {"method": "r²SCAN", "program": "dft", "energy_above_hull_meV_per_atom": 14, "magnetic_order": "none"}, "notes_on_the_results": {"notes": ["The plasma frequency is 1.86 eV in the ab plane and 3.17 along c, with a root mean square of 2.38. On their own k-mesh, these sums have 0.60 states per eV and atom at the Fermi level.", "The resistivity times λ is 42.5 × 10⁻¹⁶ Ω m² in the ab plane and 14.7 along c, with a harmonic mean of 26.0."]}, "run_times": {"this_property": ["r²SCAN single point with band energies (9 atoms, 275 k-points, bands at 49 k-points): 22 s on 4 vCPUs (AMD EPYC).", "r²SCAN single point with band energies, 4 runs (9 atoms, 275 k-points): from 11 s (bands at 120 k-points) to 25 s (bands at 320 k-points) on 16 vCPUs (AMD EPYC), summing to 72 s.", "BoltzTraP2, band interpolation and Boltzmann transport, 3 runs (9 atoms, 8 bands): from 4 s (49 irreducible k-points) to 6 s (247 irreducible k-points) on 4 vCPUs (AMD EPYC), summing to 15 s.", "Together these used 22 vCPU-minutes."]}}